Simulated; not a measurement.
{"material": "amorphous Si₅₇Sr₃₅Al₈ oxynitride with 36% N", "family": "silicate glasses and oxynitrides", "design": {"base": "Si", "second": "Sr", "second_percent": 35, "third": "Al", "third_percent": 8, "fourth": null, "fourth_percent": 0, "nitrogen": 36}, "nominal_atomic_percent": {"Al": 3.38, "N": 20.77, "O": 36.93, "Si": 24.11, "Sr": 14.8}, "method": "One cell of this glass, which learned potentials quenched from the melt and DFT then relaxed. One cell's values scatter about the glass's. Springs kept the hot anions from pairing. So fast a quench leaves more disorder than a real glass has, and the composition may really crystallise or unmix. VASP then calculated the cells in r²SCAN+rVV10 at one k-point, without spin. A cell counts as relaxed if no force is over 0.15 eV/Å. A learned potential proposes how the ions follow a strain or a field, and directions in which it slides are pinned. That can leave one cell's modulus a fifth too high. The moduli are Voigt's averages, an upper bound. Neighbours are counted within 1.32 times the cation's usual distance to its three nearest anions, and their means are over the cations. The mean bond length averages each kind of bond's median. The formation energy is from the elements' crystals and molecules, whose runs had their own cutoff and k-meshes, with no correction. The electrons' responses are plain r²SCAN's. The spectrum is of independent electrons on a finer mesh, with the empty bands raised by HSE06's shift. Tauc's line is fitted where α is 30,000 to 200,000 per cm, and no gap is given where it ends well below the cells' lowest transitions. The index is at 633 nm, from ε∞ in a finite field, with that spectrum's dispersion.", "check_against_measurements": {"summary": "Against measurements on dense films and bulk glasses of oxides and oxynitrides, this method's mean error, and its root-mean-square error in a change, were: density 1% low and 5% (45 cases); Young's modulus 18% low and 21% (29 cases); index 1% high and 3% (34 cases); dielectric constant κ 3% low and 37% (76 cases); Tauc gap 13% low and 23% (31 cases, and 1 with no value). Over amorphous materials of all sorts, they were 1% high and 2% for 50 bond lengths, and 1% high and 13% for 53 coordination numbers. No formation energy or thermal conductivity was compared.", "properties": {"density": {"bar": "met", "least_change_taken_as_resolved": "12%"}, "Young's modulus": {"bar": "missed, with an error in a change of 21% (23% among films), against a bar of 11% and 64% for predicting no change", "least_change_taken_as_resolved": "26%"}, "refractive index": {"bar": "missed, with an error in a change of 4.1% among films, against a bar of 3.5% and 19% for predicting no change", "least_change_taken_as_resolved": "7%"}, "dielectric constant κ": {"bar": "missed, with an error in a change of 37% (45% among films), against a bar of 15% and 90% for predicting no change", "least_change_taken_as_resolved": "45%"}, "Tauc gap": {"bar": "missed, with an error in a change of 23%, against a bar of 9% and 39% for predicting no change", "least_change_taken_as_resolved": "26%"}, "mean bond length": {"bar": "missed, with an error in a change of 2.7% among films, against a bar of 2% and 22% for predicting no change", "least_change_taken_as_resolved": "4%"}, "mean coordination number": {"bar": "missed, with an error in a change of 13% (15% among films), against a bar of 10% and 69% for predicting no change", "least_change_taken_as_resolved": "17%"}}}, "atoms_in_the_cell": {"Al": 3, "N": 21, "O": 37, "Si": 24, "Sr": 16}, "density_g_per_cm3": 3.571, "youngs_modulus_gpa": 87.281, "mean_coordination": 5.047, "mean_bond_length_angstrom": 2.175, "formation_energy_ev_per_atom": -2.451, "static_dielectric_constant": 10.02, "refractive_index": 1.779, "tauc_gap_ev": 4.86, "bulk_modulus_gpa": 63.948, "shear_modulus_gpa": 34.295, "electronic_dielectric_constant": 3.089, "hse06_gap_between_levels_at_gamma_ev": 4.171, "failures": [], "structure_from_the_learned_potential": {"cubic_cell_side_angstrom": 11.264, "positions_angstrom": {"Al": [[9.841, 6.496, 11.158], [7.141, 7.667, 9.797], [6.414, 4.589, 7.219]], "N": [[2.611, 10.327, 6.281], [5.933, 0.451, 9.931], [11.126, 4.924, 2.779], [1.927, 3.77, 7.007], [3.297, 8.546, 2.432], [3.385, 6.983, 9.002], [6.1, 2.823, 7.018], [4.206, 4.662, 10.66], [3.51, 1.672, 5.959], [6.935, 1.261, 1.274], [9.802, 1.201, 1.303], [7.4, 7.47, 7.952], [5.854, 9.821, 7.92], [8.445, 6.365, 10.019], [0.748, 1.422, 6.033], [1.648, 3.209, 4.183], [4.879, 7.813, 6.442], [1.896, 1.151, 8.159], [4.121, 1.534, 0.475], [2.022, 6.084, 3.415], [0.091, 10.177, 1.614]], "O": [[5.855, 9.484, 3.265], [0.13, 5.83, 10.706], [3.699, 10.959, 3.291], [10.029, 6.602, 7.71], [11.034, 0.564, 9.767], [5.043, 10.365, 0.957], [6.215, 5.514, 5.676], [2.043, 2.517, 10.362], [0.272, 0.841, 3.471], [4.267, 3.698, 5.01], [5.887, 1.536, 4.581], [8.497, 2.798, 10.76], [9.031, 5.825, 1.329], [0.129, 9.435, 6.005], [10.858, 3.102, 8.187], [7.26, 8.935, 5.699], [0.112, 7.764, 2.572], [8.957, 9.106, 2.624], [5.168, 4.124, 1.913], [2.287, 11.094, 10.475], [7.279, 9.358, 10.2], [3.697, 6.253, 1.397], [8.333, 11.027, 8.508], [10.075, 2.756, 4.662], [8.131, 4.775, 7.691], [4.71, 6.582, 3.883], [5.637, 7.037, 10.444], [5.466, 5.208, 8.517], [10.164, 8.198, 0.357], [3.496, 5.874, 6.31], [2.492, 3.998, 1.703], [1.064, 9.784, 8.544], [1.378, 1.299, 1.255], [8.554, 5.301, 3.824], [8.526, 3.444, 2.042], [10.964, 6.72, 4.971], [1.986, 7.827, 7.008]], "Si": [[2.531, 1.318, 0.043], [8.407, 2.075, 0.977], [4.595, 5.972, 9.678], [10.353, 8.879, 1.864], [0.905, 2.47, 7.47], [9.397, 4.799, 2.538], [1.542, 4.448, 2.975], [6.391, 8.481, 7.038], [11.255, 0.567, 1.839], [6.849, 10.583, 9.065], [4.474, 9.805, 2.439], [2.255, 0.658, 6.542], [3.44, 6.947, 2.857], [4.835, 6.351, 5.502], [5.589, 0.672, 0.324], [8.577, 6.265, 8.322], [1.41, 9.364, 6.943], [5.111, 2.338, 5.786], [1.173, 0.049, 9.241], [0.243, 2.086, 4.551], [2.727, 3.268, 5.607], [0.336, 6.486, 3.57], [3.917, 4.653, 1.027], [3.474, 7.215, 7.334]], "Sr": [[1.488, 9.859, 3.851], [0.982, 5.718, 8.381], [9.962, 4.811, 5.864], [7.38, 7.594, 3.658], [4.13, 2.616, 9.051], [4.936, 10.45, 5.454], [7.693, 11.173, 3.223], [1.579, 7.612, 0.4], [6.946, 4.696, 0.036], [6.652, 3.785, 3.733], [9.376, 9.104, 7.019], [4.283, 9.526, 9.945], [3.782, 1.993, 2.873], [11.102, 3.046, 10.818], [9.393, 10.544, 10.825], [8.444, 2.179, 8.363]]}}, "structure_relaxed_by_dft": {"cubic_cell_side_angstrom": 11.227, "positions_angstrom": {"Al": [[9.793, 6.505, 11.134], [7.115, 7.626, 9.764], [6.415, 4.558, 7.181]], "N": [[2.618, 10.272, 6.256], [5.887, 0.444, 9.897], [11.071, 4.904, 2.774], [1.958, 3.752, 7.033], [3.274, 8.52, 2.409], [3.382, 6.947, 8.934], [6.099, 2.79, 6.988], [4.159, 4.627, 10.593], [3.503, 1.657, 5.923], [6.927, 1.23, 1.273], [9.795, 1.245, 1.328], [7.384, 7.433, 7.917], [5.802, 9.76, 7.902], [8.413, 6.314, 9.984], [0.755, 1.431, 6.051], [1.627, 3.21, 4.203], [4.872, 7.774, 6.38], [1.923, 1.112, 8.155], [4.117, 1.553, 0.49], [1.993, 6.073, 3.423], [0.119, 10.164, 1.592]], "O": [[5.84, 9.445, 3.252], [0.13, 5.835, 10.718], [3.675, 10.923, 3.28], [10.025, 6.58, 7.702], [10.992, 0.524, 9.737], [5.009, 10.327, 0.948], [6.209, 5.488, 5.65], [2.027, 2.506, 10.327], [0.286, 0.829, 3.492], [4.265, 3.685, 4.98], [5.871, 1.526, 4.536], [8.466, 2.758, 10.702], [8.98, 5.874, 1.358], [0.122, 9.443, 6.006], [10.861, 3.101, 8.226], [7.262, 8.94, 5.69], [0.125, 7.74, 2.475], [8.94, 9.114, 2.602], [5.135, 4.13, 1.881], [2.284, 11.045, 10.488], [7.225, 9.318, 10.174], [3.616, 6.231, 1.352], [8.282, 10.979, 8.47], [10.021, 2.737, 4.668], [8.134, 4.747, 7.632], [4.695, 6.524, 3.825], [5.608, 7.001, 10.416], [5.492, 5.167, 8.501], [10.104, 8.226, 0.301], [3.48, 5.832, 6.248], [2.463, 3.972, 1.707], [1.124, 9.709, 8.549], [1.392, 1.327, 1.288], [8.509, 5.273, 3.835], [8.472, 3.465, 2.004], [10.818, 6.794, 4.871], [1.96, 7.771, 6.939]], "Si": [[2.527, 1.323, 0.063], [8.381, 2.073, 0.98], [4.577, 5.936, 9.628], [10.323, 8.878, 1.818], [0.936, 2.458, 7.498], [9.345, 4.803, 2.532], [1.522, 4.436, 2.984], [6.373, 8.444, 7.005], [0.007, 0.583, 1.855], [6.798, 10.537, 9.03], [4.456, 9.766, 2.43], [2.26, 0.639, 6.528], [3.406, 6.918, 2.825], [4.825, 6.309, 5.446], [5.566, 0.664, 0.332], [8.559, 6.229, 8.292], [1.413, 9.319, 6.927], [5.101, 2.319, 5.757], [1.186, 0.023, 9.235], [0.237, 2.075, 4.572], [2.724, 3.272, 5.611], [0.308, 6.489, 3.515], [3.867, 4.634, 0.996], [3.46, 7.179, 7.267]], "Sr": [[1.481, 9.806, 3.844], [1.003, 5.677, 8.419], [9.961, 4.826, 5.822], [7.411, 7.576, 3.659], [4.155, 2.571, 9.036], [4.932, 10.419, 5.428], [7.672, 11.15, 3.267], [1.568, 7.705, 0.34], [6.894, 4.639, 11.226], [6.604, 3.795, 3.698], [9.363, 9.052, 7.047], [4.274, 9.433, 9.945], [3.748, 1.987, 2.888], [11.077, 3.086, 10.827], [9.294, 10.57, 10.817], [8.472, 2.154, 8.293]]}}, "run_times": ["melt and quench on the learned potential PET-MAD-S 1.6 (with VASP's single points, to correct its pressure), 6 runs (97 to 104 atoms): 3,644 to 7,431 s each on 4 vCPUs (AMD EPYC, Intel Xeon).", "r²SCAN+rVV10 relaxation in VASP, 6 runs (97 to 104 atoms): 260 to 1,908 s each on 16 vCPUs (AMD EPYC, Intel Xeon).", "r²SCAN response to a field in VASP, 4 runs (97 to 104 atoms): 1,197 to 3,197 s each on 16 vCPUs (AMD EPYC, Intel Xeon).", "r²SCAN+rVV10 force constants in VASP, 4 runs (97 to 104 atoms): 532 to 775 s each on 16 vCPUs (AMD EPYC, Intel Xeon).", "r²SCAN+rVV10 elastic constants in VASP, 6 runs (97 to 104 atoms): 666 to 1,323 s each on 16 vCPUs (AMD EPYC, Intel Xeon).", "HSE06 levels in VASP, 4 runs (97 to 104 atoms): 185 to 257 s each on 16 vCPUs (AMD EPYC, Intel Xeon).", "r²SCAN optical spectrum in VASP, 4 runs (97 to 104 atoms): 630 to 2,192 s each on 16 vCPUs (AMD EPYC, Intel Xeon)."]}